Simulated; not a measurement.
{"material": "amorphous Zr₆₁Al₃₉ oxynitride with 44% N", "family": "amorphous high-κ oxides", "design": {"base": "Zr", "second": "Al", "second_percent": 39, "third": null, "third_percent": 0, "fourth": null, "fourth_percent": 0, "nitrogen": 44}, "nominal_atomic_percent": {"Al": 15.73, "N": 26.25, "O": 33.41, "Zr": 24.6}, "method": "One cell of this glass, which learned potentials quenched from the melt and DFT then relaxed. One cell's values scatter about the glass's. Springs kept the hot anions from pairing. So fast a quench leaves more disorder than a real glass has, and the composition may really crystallise or unmix. VASP then calculated the cells in r²SCAN+rVV10 at one k-point, without spin. A cell counts as relaxed if no force is over 0.15 eV/Å. A learned potential proposes how the ions follow a strain or a field, and directions in which it slides are pinned. That can leave one cell's modulus a fifth too high. The moduli are Voigt's averages, an upper bound. Neighbours are counted within 1.32 times the cation's usual distance to its three nearest anions, and their means are over the cations. The mean bond length averages each kind of bond's median. The formation energy is from the elements' crystals and molecules, whose runs had their own cutoff and k-meshes, with no correction. The electrons' responses are plain r²SCAN's. The spectrum is of independent electrons on a finer mesh, with the empty bands raised by HSE06's shift. Tauc's line is fitted where α is 30,000 to 200,000 per cm, and no gap is given where it ends well below the cells' lowest transitions. The index is at 633 nm, from ε∞ in a finite field, with that spectrum's dispersion.", "check_against_measurements": {"summary": "Against measurements on dense films and bulk glasses of oxides and oxynitrides, this method's mean error, and its root-mean-square error in a change, were: density 1% low and 5% (45 cases); Young's modulus 18% low and 21% (29 cases); index 1% high and 3% (34 cases); dielectric constant κ 3% low and 37% (76 cases); Tauc gap 13% low and 23% (31 cases, and 1 with no value). Over amorphous materials of all sorts, they were 1% high and 2% for 50 bond lengths, and 1% high and 13% for 53 coordination numbers. No formation energy or thermal conductivity was compared.", "properties": {"density": {"bar": "met", "least_change_taken_as_resolved": "12%"}, "Young's modulus": {"bar": "missed, with an error in a change of 21% (23% among films), against a bar of 11% and 64% for predicting no change", "least_change_taken_as_resolved": "26%"}, "refractive index": {"bar": "missed, with an error in a change of 4.1% among films, against a bar of 3.5% and 19% for predicting no change", "least_change_taken_as_resolved": "7%"}, "dielectric constant κ": {"bar": "missed, with an error in a change of 37% (45% among films), against a bar of 15% and 90% for predicting no change", "least_change_taken_as_resolved": "57%"}, "Tauc gap": {"bar": "missed, with an error in a change of 23%, against a bar of 9% and 39% for predicting no change", "least_change_taken_as_resolved": "26%"}, "mean bond length": {"bar": "missed, with an error in a change of 2.7% among films, against a bar of 2% and 22% for predicting no change", "least_change_taken_as_resolved": "4%"}, "mean coordination number": {"bar": "missed, with an error in a change of 13% (15% among films), against a bar of 10% and 69% for predicting no change", "least_change_taken_as_resolved": "17%"}}}, "known_limit": "In the comparison with measurements, five of nine films with much La or Zr had a calculated κ of 1.6 to 1.8 times the measured one, though two of LaLuO₃ had a third too little. So a rise in κ that comes from adding either may not be real.", "atoms_in_the_cell": {"Al": 16, "N": 26, "O": 33, "Zr": 24}, "density_g_per_cm3": 4.901, "youngs_modulus_gpa": 177.954, "mean_coordination": 5.45, "mean_bond_length_angstrom": 2.067, "formation_energy_ev_per_atom": -2.589, "bulk_modulus_gpa": 152.667, "shear_modulus_gpa": 68.144, "failures": [], "structure_from_the_learned_potential": {"cubic_cell_side_angstrom": 10.626, "positions_angstrom": {"Al": [[4.774, 5.662, 9.543], [6.354, 5.272, 7.124], [5.214, 4.262, 1.826], [8.892, 7.03, 8.15], [8.177, 3.734, 2.985], [4.958, 7.27, 4.371], [7.558, 0.66, 1.107], [9.414, 9.683, 5.507], [8.9, 4.073, 7.907], [3.295, 4.918, 3.938], [10.398, 8.68, 2.756], [5.072, 7.066, 1.606], [6.034, 4.603, 4.412], [4.599, 10.046, 1.328], [3.751, 1.914, 0.291], [8.822, 8.802, 0.237]], "N": [[2.36, 2.758, 6.545], [1.477, 0.013, 7.501], [8.224, 5.621, 7.144], [6.087, 0.154, 2.164], [5.965, 1.304, 5.372], [6.107, 8.645, 4.737], [7.985, 7.484, 9.69], [1.269, 7.468, 3.012], [0.462, 1.711, 1.533], [10.542, 5.788, 4.783], [6.808, 7.597, 1.703], [4.688, 5.859, 3.033], [9.262, 4.608, 1.697], [1.578, 6.09, 0.715], [2.509, 1.501, 9.617], [5.995, 4.914, 0.272], [3.343, 0.99, 4.067], [6.375, 3.432, 2.964], [1.734, 4.236, 3.257], [5.646, 6.655, 8.248], [9.556, 8.226, 6.729], [4.429, 8.859, 7.583], [5.291, 3.975, 8.125], [0.346, 9.892, 4.411], [3.885, 3.005, 1.771], [0.765, 2.0, 4.404]], "O": [[4.379, 3.684, 4.653], [3.147, 0.464, 1.25], [10.528, 6.781, 8.822], [4.721, 9.696, 10.206], [10.393, 3.568, 7.136], [3.148, 5.662, 8.65], [8.321, 0.145, 4.469], [8.95, 2.861, 4.375], [8.881, 10.036, 1.822], [5.341, 1.827, 10.241], [0.671, 3.716, 9.749], [3.449, 7.836, 5.071], [6.632, 3.778, 5.924], [1.982, 9.059, 9.807], [7.668, 5.379, 4.002], [4.346, 0.861, 7.31], [8.982, 8.249, 3.974], [2.507, 5.527, 5.464], [5.429, 6.023, 5.656], [1.867, 7.634, 7.144], [10.279, 1.42, 9.444], [9.566, 7.537, 1.374], [8.546, 4.313, 9.651], [7.908, 2.486, 7.867], [6.957, 9.89, 7.764], [9.171, 0.457, 6.794], [4.058, 8.519, 2.092], [0.847, 9.459, 1.5], [8.48, 2.019, 2.037], [4.227, 6.969, 0.072], [7.503, 10.005, 10.336], [7.97, 1.802, 10.349], [9.956, 9.617, 9.655]], "Zr": [[8.515, 0.471, 8.764], [6.504, 3.254, 9.598], [9.887, 1.087, 3.326], [0.44, 5.619, 2.42], [9.675, 2.969, 0.389], [0.56, 8.829, 8.058], [0.994, 0.293, 0.105], [4.544, 2.735, 6.535], [5.592, 9.999, 6.252], [2.174, 2.207, 2.72], [5.222, 1.681, 3.422], [6.07, 8.511, 9.143], [1.848, 0.574, 5.365], [8.768, 6.532, 5.216], [7.962, 6.14, 0.67], [7.22, 9.09, 3.103], [0.936, 3.876, 5.356], [3.856, 6.947, 7.057], [1.215, 2.179, 8.162], [7.849, 1.929, 5.792], [1.321, 5.556, 9.477], [2.258, 7.961, 1.102], [1.385, 7.349, 5.047], [3.365, 10.325, 8.658]]}}, "structure_relaxed_by_dft": {"cubic_cell_side_angstrom": 10.598, "positions_angstrom": {"Al": [[4.75, 5.625, 9.528], [6.327, 5.255, 7.105], [5.194, 4.257, 1.821], [8.851, 7.015, 8.124], [8.159, 3.748, 3.005], [4.923, 7.267, 4.348], [7.551, 0.661, 1.119], [9.41, 9.677, 5.52], [8.881, 4.085, 7.904], [3.274, 4.932, 3.949], [10.39, 8.655, 2.742], [5.07, 7.042, 1.604], [6.001, 4.615, 4.403], [4.579, 10.017, 1.327], [3.753, 1.9, 0.247], [8.795, 8.772, 0.247]], "N": [[2.345, 2.799, 6.539], [1.426, 0.004, 7.493], [8.189, 5.609, 7.123], [6.074, 0.152, 2.159], [5.964, 1.303, 5.372], [6.118, 8.597, 4.712], [7.962, 7.469, 9.66], [1.316, 7.441, 2.98], [0.47, 1.704, 1.547], [10.517, 5.81, 4.763], [6.8, 7.575, 1.69], [4.676, 5.84, 3.034], [9.242, 4.603, 1.71], [1.532, 6.072, 0.69], [2.519, 1.479, 9.555], [5.992, 4.906, 0.276], [3.365, 0.992, 4.013], [6.356, 3.429, 2.959], [1.732, 4.223, 3.266], [5.623, 6.617, 8.243], [9.487, 8.211, 6.719], [4.456, 8.822, 7.576], [5.272, 3.95, 8.106], [0.401, 9.802, 4.448], [3.872, 3.014, 1.703], [0.783, 1.966, 4.411]], "O": [[4.353, 3.681, 4.641], [3.131, 0.47, 1.23], [10.484, 6.751, 8.784], [4.694, 9.647, 10.183], [10.369, 3.579, 7.133], [3.139, 5.62, 8.62], [8.321, 0.155, 4.478], [8.969, 2.886, 4.387], [8.875, 10.014, 1.828], [5.336, 1.783, 10.155], [0.671, 3.685, 9.745], [3.439, 7.868, 5.063], [6.605, 3.771, 5.907], [1.974, 9.017, 9.761], [7.637, 5.365, 3.99], [4.115, 0.758, 7.029], [8.99, 8.232, 3.953], [2.505, 5.552, 5.459], [5.395, 6.007, 5.636], [1.858, 7.635, 7.128], [10.25, 1.415, 9.451], [9.546, 7.522, 1.378], [8.537, 4.324, 9.647], [7.901, 2.494, 7.873], [6.922, 9.91, 7.746], [9.173, 0.482, 6.794], [4.074, 8.49, 2.105], [0.862, 9.424, 1.502], [8.461, 2.019, 2.068], [4.176, 6.903, 0.106], [7.478, 9.979, 10.33], [7.955, 1.804, 10.349], [9.922, 9.592, 9.655]], "Zr": [[8.484, 0.474, 8.758], [6.487, 3.245, 9.572], [9.87, 1.098, 3.321], [0.444, 5.605, 2.421], [9.661, 2.957, 0.4], [0.522, 8.798, 8.053], [1.003, 0.279, 0.122], [4.5, 2.724, 6.504], [5.562, 9.952, 6.209], [2.203, 2.204, 2.697], [5.254, 1.672, 3.424], [6.051, 8.503, 9.114], [1.901, 0.555, 5.357], [8.733, 6.53, 5.209], [7.95, 6.107, 0.649], [7.219, 9.052, 3.085], [0.923, 3.876, 5.348], [3.83, 6.907, 7.036], [1.188, 2.148, 8.135], [7.847, 1.952, 5.798], [1.305, 5.515, 9.424], [2.276, 7.915, 1.086], [1.368, 7.402, 5.021], [3.322, 10.267, 8.593]]}}, "run_times": ["melt and quench on the learned potential PET-MAD-S 1.6 (with VASP's single points, to correct its pressure), 6 runs (97 to 102 atoms): 5,882 to 9,170 s each on 4 vCPUs (AMD EPYC, Intel Xeon).", "r²SCAN+rVV10 relaxation in VASP, 6 runs (97 to 102 atoms): 242 to 686 s each on 16 vCPUs (AMD EPYC, Intel Xeon).", "r²SCAN response to a field in VASP, 4 runs (97 to 102 atoms): 1,228 to 1,856 s each on 16 vCPUs (AMD EPYC, Intel Xeon).", "r²SCAN+rVV10 force constants in VASP, 4 runs (97 to 102 atoms): 345 to 913 s each on 16 vCPUs (AMD EPYC, Intel Xeon).", "r²SCAN+rVV10 elastic constants in VASP, 6 runs (97 to 102 atoms): 737 to 1,039 s each on 16 vCPUs (AMD EPYC, Intel Xeon).", "HSE06 levels in VASP, 4 runs (97 to 102 atoms): 193 to 262 s each on 16 vCPUs (AMD EPYC, Intel Xeon).", "r²SCAN optical spectrum in VASP, 4 runs (97 to 102 atoms): 471 to 1,146 s each on 16 vCPUs (AMD EPYC, Intel Xeon)."]}